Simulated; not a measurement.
{"formula": "SmIr2Ge2", "space_group": "P4/nmm", "property": "relaxed structure and formation energy", "method": {"name": "r²SCAN", "program": "our DFT code", "known_error": "On compounds of trivalent lanthanides with 4f in the core in our tests, it missed measured volumes by 1.5% and five formation enthalpies by 0.1 eV per atom on average. Its competing phases and elements may have used one too. Put on one zero, their energies agreed within 0.13 meV per atom in nine of ten, but about one magnetic run in fifty ended in another state."}, "notes": ["A learned potential took the relaxation's first steps, and DFT finished it. No distortion of lower symmetry was looked for, except any that an order of spins or orbitals brings, so the crystal may be unstable against one.", "The values with spin–orbit coupling rest on a further run, with no atom moved. All the others leave it out. The coupling's change in the states at the Fermi level is from a coarse mesh of k-points, which in our tests left it up to 0.06 per eV per atom off.", "The hull is built from a list of measured and predicted phases of these elements, in the same method. Most of those were relaxed by a learned potential and then loosely by DFT, which in a few left the potential's cell as it was.", "The states at the Fermi level are averaged over about 0.1 eV.", "A label such as Ir1 counts that element's sites, in the structure's order.", "The formation energy is relative to rhombohedral Sm, fcc Ir and diamond Ge.", "Sm is calculated as trivalent, with its 4f electrons held in the core, so their moment and levels are left out. Its PAW file is pslibrary's, regenerated with an added f projector that was set by agreement with VASP.", "Holding 4f in the core leaves false steps in formation energy from one lanthanide to the next. The energy above the hull mostly cancels these steps. A frozen 4f shell overstates the lanthanides' contraction. In our r²SCAN tests against measured cells, insulators' volumes were typically 2% too large with Pr or Nd and 1 to 2% too small with Dy to Tm, against 0.5% too large with Y, La or Lu.", "Its values with spin–orbit coupling are our DFT code's without it, plus the changes that VASP finds in r²SCAN, since our DFT code can't add it with our PAW files that hold 4f electrons in the core."], "values": {"formation_energy_eV_per_atom": -0.859, "energy_above_hull_meV_per_atom": 0, "band_gap_eV": 0.0, "states_at_fermi_level_per_eV_per_atom": 0.47, "unenhanced_sommerfeld_coefficient_mJ_per_K2_per_mol_of_atoms": 1.11, "density_g_per_cm3": 12.53, "volume_Å3_per_atom": 18.02, "magnetic_order_without_4f_moments": "none", "formation_energy_with_spin_orbit_eV_per_atom": -0.856, "band_gap_with_spin_orbit_eV": 0.0, "states_at_fermi_level_with_spin_orbit_per_eV_per_atom": 0.48, "dimensions_of_bonding": 3, "is_polar": false, "nearest_neighbours_Å": {"Ir–Ge": 2.42, "Sm–Ir": 3.22}, "neighbours": {"Sm": "8 Ir (4 at 3.22 and 4 at 3.32 Å) and 8 Ge (4 at 3.24 and 4 at 3.25 Å) [1 more Ge at 3.88 Å]", "Ir1": "4 Ge at 2.50 Å, 4 Ir at 2.99 Å and 4 Sm at 3.32 Å", "Ir2": "5 Ge (1 at 2.42 and 4 at 2.48 Å) and 4 Sm at 3.22 Å", "Ge1": "4 Ir at 2.48 Å, 4 Ge at 2.99 Å and 4 Sm at 3.25 Å", "Ge2": "5 Ir (1 at 2.42 and 4 at 2.50 Å) and 4 Sm at 3.24 Å [1 more Sm at 3.88 Å]"}, "lowest_mixture_of_other_formulas": [{"formula": "Sm4Ir7Ge6", "space_group": "Im-3m", "share_of_atoms": 0.378, "formation_energy_eV_per_atom": -0.89, "structure_is_by_analogy": true}, {"formula": "Sm2Ir3Ge5", "space_group": "Ibam", "share_of_atoms": 0.333, "formation_energy_eV_per_atom": -0.813, "structure_is_from": "the Materials Project"}, {"formula": "Sm4Ir13Ge9", "space_group": "Pmmn", "share_of_atoms": 0.289, "formation_energy_eV_per_atom": -0.734, "structure_is_from": "the Materials Project"}], "energy_above_that_mixture_meV_per_atom": -39}, "structure": {"origin_choice": 2, "cell": {"a": 4.233, "c": 10.055}, "sites": [["Sm", "2c", 0.25, 0.25, 0.2545], ["Ir", "2a", 0.75, 0.25, 0], ["Ir", "2c", 0.25, 0.25, 0.6277], ["Ge", "2b", 0.75, 0.25, 0.5], ["Ge", "2c", 0.25, 0.25, 0.8686]], "relaxed_in": "r²SCAN", "before_relaxation": {"source": "a calculated one from the Materials Project", "space_group": "P4/nmm", "origin_choice": 2, "cell": {"a": 4.244, "c": 10.032}, "sites": [["Sm", "2c", 0.25, 0.25, 0.2554], ["Ir", "2a", 0.75, 0.25, 0], ["Ir", "2c", 0.25, 0.25, 0.6276], ["Ge", "2b", 0.75, 0.25, 0.5], ["Ge", "2c", 0.25, 0.25, 0.8685]]}}, "notes_on_the_results": {"notes": ["Another structure of this formula, one built by analogy with a form of SmRh₂Ge₂, in space group I4/mmm, lies 5 meV per atom above the crystal, which counts as a tie, and has nearly the same volume.", "The relaxed crystal is itself among the listed phases, one from the Materials Project, and the Materials Project or the COD lists a sample in its space group.", "No lower state came from starting with parallel or opposed spins."]}, "run_times": {"relaxation_and_ground_state": ["The learned potential PET-OMat, first guess at the structure, which DFT may not use (10 atoms): 7 s on 4 vCPUs (AMD EPYC).", "Our DFT code, r²SCAN single point, 10 runs (10 atoms): from 9 s (196 k-points, light settings) to 36 s (196 k-points, spin-polarised, light settings) on 4 vCPUs (AMD EPYC), summing to 2.7 min.", "Our DFT code, r²SCAN single point, 3 runs (20 atoms, spin-polarised, light settings): from 13 s (98 k-points) to 30 s (128 k-points) on 16 vCPUs (AMD EPYC), summing to 68 s.", "Our DFT code, r²SCAN relaxation (10 atoms, 200 k-points, 5 steps): 20 s on 4 vCPUs (AMD EPYC).", "Our DFT code, r²SCAN single point with band energies (10 atoms, 256 k-points, bands at 126 k-points): 10 s on 16 vCPUs (AMD EPYC)."]}}